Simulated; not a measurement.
{"formula": "Li3RuO4", "space_group": "P2/c", "property": "infrared spectrum", "method": {"name": "r²SCAN, from the harmonic vibrations at Γ and the Born charges, with those charges from Berry phases, and with the electronic permittivity in HSE06", "program": "dft", "known_error": "In our tests of r²SCAN on 200 measured infrared and Raman lines of 41 crystals, half of the frequencies were within 1.6% and nine in ten within 7%, soft ones worst, but no intensity was compared with a measurement; none of those tests was on a magnet."}, "notes": ["In our tests HSE06's electronic permittivity was 5% below the measured one in MnO, and 7 to 25% below PBEsol+U's in four oxides.", "By symmetry, the optical modes are 10Ag + 14Bg, seen in Raman spectra alone; and 9Au + 12Bu, seen in infrared spectra alone.", "Only a few kinds of bond are examined in naming a mode's motion, so it may also stretch others.", "The lines are at their harmonic, transverse frequencies. Stability away from Γ wasn't calculated. Intensities are areas, averaged over directions and for a mole of the formula as it's written. A relative one has the largest as 100, and is null where symmetry forbids the line. Brackets give the direction of the field that is absorbed. Only the main shares of the kinetic energy are given.", "The remaining notes are on the crystal's structure and ground state.", "r²SCAN can choose the wrong magnetic order, or give one to a crystal that really has none."], "caution": "Some of these results are doubtful; see the notes after them.", "values": {"infrared_active_lines": 21, "strongest_line_cm-1": 518, "its_intensity_km_per_mol": 794, "total_intensity_km_per_mol": 6748, "highest_polar_longitudinal_frequency_cm-1": 778, "lines": [{"frequency_cm-1": 151, "symmetry": "Bg", "relative_intensity": null, "raman_active": true, "kinetic_energy": "Ru 64%, Li 19%, O 17%"}, {"frequency_cm-1": 172, "symmetry": "Bu (⊥ b)", "relative_intensity": 40, "raman_active": false, "kinetic_energy": "Li 83%"}, {"frequency_cm-1": 200, "symmetry": "Bu (⊥ b)", "relative_intensity": 29, "raman_active": false, "kinetic_energy": "Li 81%"}, {"frequency_cm-1": 216, "symmetry": "Ag", "relative_intensity": null, "raman_active": true, "kinetic_energy": "Ru 73%, O 17%"}, {"frequency_cm-1": 222, "symmetry": "Au (∥ b)", "relative_intensity": 53, "raman_active": false, "kinetic_energy": "Li 88%"}, {"frequency_cm-1": 227, "symmetry": "Bg", "relative_intensity": null, "raman_active": true, "kinetic_energy": "Ru 51%, O 26%, Li 23%"}, {"frequency_cm-1": 241, "symmetry": "Bg", "relative_intensity": null, "raman_active": true, "kinetic_energy": "Li 65%, Ru 26%"}, {"frequency_cm-1": 246, "symmetry": "Ag", "relative_intensity": null, "raman_active": true, "kinetic_energy": "Li 88%"}, {"frequency_cm-1": 254, "symmetry": "Bu (⊥ b)", "relative_intensity": 14, "raman_active": false, "kinetic_energy": "O 81%, Li 19%"}, {"frequency_cm-1": 257, "symmetry": "Bg", "relative_intensity": null, "raman_active": true, "kinetic_energy": "Li 46%, O 46%"}, {"frequency_cm-1": 272, "symmetry": "Bg", "relative_intensity": null, "raman_active": true, "kinetic_energy": "Li 56%, O 40%"}, {"frequency_cm-1": 284, "symmetry": "Bu (⊥ b)", "relative_intensity": 55, "raman_active": false, "kinetic_energy": "O 58%, Li 26%, Ru 16%"}, {"frequency_cm-1": 285, "symmetry": "Bg", "relative_intensity": null, "raman_active": true, "kinetic_energy": "Li 79%, O 19%"}, {"frequency_cm-1": 296, "symmetry": "Ag", "relative_intensity": null, "raman_active": true, "kinetic_energy": "O 91%"}, {"frequency_cm-1": 296, "symmetry": "Bu (⊥ b)", "relative_intensity": 51, "raman_active": false, "kinetic_energy": "Li 87%"}, {"frequency_cm-1": 299, "symmetry": "Au (∥ b)", "relative_intensity": 5, "raman_active": false, "kinetic_energy": "O 92%"}, {"frequency_cm-1": 329, "symmetry": "Au (∥ b)", "relative_intensity": 66, "raman_active": false, "kinetic_energy": "Li 42%, O 42%, Ru 16%"}, {"frequency_cm-1": 338, "symmetry": "Bg", "relative_intensity": null, "raman_active": true, "kinetic_energy": "O 71%, Li 25%"}, {"frequency_cm-1": 338, "symmetry": "Bu (⊥ b)", "relative_intensity": 42, "raman_active": false, "kinetic_energy": "Li 43%, O 38%, Ru 20%"}, {"frequency_cm-1": 339, "symmetry": "Ag", "relative_intensity": null, "raman_active": true, "kinetic_energy": "O 54%, Li 43%"}, {"frequency_cm-1": 360, "symmetry": "Bg", "relative_intensity": null, "raman_active": true, "kinetic_energy": "O 70%, Li 24%"}, {"frequency_cm-1": 364, "symmetry": "Bu (⊥ b)", "relative_intensity": 16, "raman_active": false, "kinetic_energy": "O 51%, Li 46%"}, {"frequency_cm-1": 390, "symmetry": "Ag", "relative_intensity": null, "raman_active": true, "kinetic_energy": "O 66%, Li 33%"}, {"frequency_cm-1": 398, "symmetry": "Au (∥ b)", "relative_intensity": 18, "raman_active": false, "kinetic_energy": "O 53%, Li 46%"}, {"frequency_cm-1": 399, "symmetry": "Au (∥ b)", "relative_intensity": 18, "raman_active": false, "kinetic_energy": "Li 67%, O 30%"}, {"frequency_cm-1": 401, "symmetry": "Bg", "relative_intensity": null, "raman_active": true, "kinetic_energy": "O 55%, Li 42%"}, {"frequency_cm-1": 405, "symmetry": "Bu (⊥ b)", "relative_intensity": 85, "raman_active": false, "kinetic_energy": "Li 65%, O 32%"}, {"frequency_cm-1": 415, "symmetry": "Ag", "relative_intensity": null, "raman_active": true, "kinetic_energy": "Li 82%, O 15%"}, {"frequency_cm-1": 417, "symmetry": "Bu (⊥ b)", "relative_intensity": 51, "raman_active": false, "kinetic_energy": "Li 88%"}, {"frequency_cm-1": 425, "symmetry": "Ag", "relative_intensity": null, "raman_active": true, "kinetic_energy": "O 80%, Li 20%"}, {"frequency_cm-1": 431, "symmetry": "Bg", "relative_intensity": null, "raman_active": true, "kinetic_energy": "Li 85%"}, {"frequency_cm-1": 434, "symmetry": "Au (∥ b)", "relative_intensity": 21, "raman_active": false, "kinetic_energy": "O 89%"}, {"frequency_cm-1": 439, "symmetry": "Bg", "relative_intensity": null, "raman_active": true, "kinetic_energy": "Li 95%"}, {"frequency_cm-1": 452, "symmetry": "Bu (⊥ b)", "relative_intensity": 48, "raman_active": false, "kinetic_energy": "O 85%", "motion": "stretches Ru–O"}, {"frequency_cm-1": 471, "symmetry": "Bg", "relative_intensity": null, "raman_active": true, "kinetic_energy": "O 73%, Li 22%", "motion": "stretches Ru–O"}, {"frequency_cm-1": 497, "symmetry": "Ag", "relative_intensity": null, "raman_active": true, "kinetic_energy": "O 90%", "motion": "stretches Ru–O"}, {"frequency_cm-1": 518, "symmetry": "Bu (⊥ b)", "relative_intensity": 100, "raman_active": false, "kinetic_energy": "O 73%, Ru 15%", "motion": "stretches Ru–O"}, {"frequency_cm-1": 519, "symmetry": "Au (∥ b)", "relative_intensity": 19, "raman_active": false, "kinetic_energy": "O 88%", "motion": "stretches Ru–O"}, {"frequency_cm-1": 557, "symmetry": "Bg", "relative_intensity": null, "raman_active": true, "kinetic_energy": "O 87%", "motion": "stretches Ru–O"}, {"frequency_cm-1": 575, "symmetry": "Ag", "relative_intensity": null, "raman_active": true, "kinetic_energy": "O 91%", "motion": "stretches Ru–O"}, {"frequency_cm-1": 593, "symmetry": "Au (∥ b)", "relative_intensity": 47, "raman_active": false, "kinetic_energy": "O 69%, Li 16%, Ru 15%", "motion": "stretches Ru–O"}, {"frequency_cm-1": 679, "symmetry": "Bu (⊥ b)", "relative_intensity": 39, "raman_active": false, "kinetic_energy": "O 70%, Ru 17%", "motion": "stretches Ru–O"}, {"frequency_cm-1": 682, "symmetry": "Bg", "relative_intensity": null, "raman_active": true, "kinetic_energy": "O 72%, Ru 16%", "motion": "stretches Ru–O"}, {"frequency_cm-1": 685, "symmetry": "Au (∥ b)", "relative_intensity": 32, "raman_active": false, "kinetic_energy": "O 97%", "motion": "stretches Ru–O"}, {"frequency_cm-1": 742, "symmetry": "Ag", "relative_intensity": null, "raman_active": true, "kinetic_energy": "O 89%", "motion": "stretches Ru–O"}]}, "structure": {"cell": {"a": 5.085, "b": 5.857, "c": 5.077, "beta": 110.24}, "sites": [["Li", "2e", 0, 0.1051, 0.25], ["Li", "2e", 0, 0.6345, 0.25], ["Li", "2f", 0.5, 0.879, 0.25], ["Ru", "2f", 0.5, 0.3553, 0.25], ["O", "4g", 0.2574, 0.1377, 0.0198], ["O", "4g", 0.2748, 0.3893, 0.4939]], "relaxed_in": "r²SCAN", "starting_structure": "a measured one from the Crystallography Open Database"}, "ground_state": {"method": "r²SCAN", "program": "dft", "energy_above_hull_meV_per_atom": 0, "magnetic_order": "antiferromagnetic"}, "notes_on_the_results": {"notes": ["The second strongest line, at 405 cm⁻¹, is 85% as strong as the strongest, so a small error could make them change places.", "The Born charges, as means over directions and each element's atoms, are 1.19 for Li, 4.73 for Ru and −2.08 for O. A line's dipole needn't follow from the mean Born charges, since their principal values run from 0.32 to 1.75 for Li, from 3.11 to 6.54 for Ru and from −3.62 to −1.01 for O.", "The remaining notes are on the crystal's structure and ground state.", "Without a U, the gap in r²SCAN of a compound with moments on an open d shell can be several times too narrow.", "The ground state leaves out spin–orbit coupling, which is strong on Ru, and can change or remove the moments, and with them the order and any gap."]}, "run_times": {"this_property": ["r²SCAN finite-difference Γ-point phonons with their ground state (32 atoms, 60 k-points, spin-polarised): 5.1 min on 16 vCPUs (AMD EPYC).", "r²SCAN single point with Berry-phase polarisation, 25 runs (32 atoms, 90 k-points, spin-polarised): 10 to 41 s each on 16 vCPUs (AMD EPYC), summing to 13 min.", "HSE06 single point (32 atoms, 16 k-points, spin-polarised): 31 s on 16 vCPUs (AMD EPYC).", "HSE06 DFPT permittivity and Born charges with their ground state (32 atoms, 16 k-points, further k-points of its own for the field's response, spin-polarised): 3.1 min on 32 vCPUs (AMD EPYC).", "Together these used 6.7 vCPU-hours."]}}